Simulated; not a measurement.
{"formula": "Na2BO2(OH)", "space_group": "Pnma", "property": "effective masses", "method": {"name": "r²SCAN without spin–orbit coupling or phonons, as the bare bands' conductivity masses, averaged over each edge's carriers at 300 K", "program": "The DFT code and BoltzTraP2 26.3.1", "known_error": "We have no test on bands as narrow as its holes', whose masses depend strongly on the functional, and whose real carriers often hop as small polarons, while in our tests the electrons' masses of 12 semiconductors were 8% off HSE06's."}, "notes": ["A carrier's mass is the harmonic mean over directions.", "The distance to the next band is the least at one k-point, among the states within 0.1 eV of the edge.", "The remaining notes are on the crystal's structure and ground state.", "The gap in r²SCAN is typically 20 to 30% too narrow, by our tests."], "structure": {"cell": {"a": 8.583, "b": 3.459, "c": 9.826}, "sites": [["Na", "4c", 0.0704, 0.25, 0.1038], ["Na", "4c", 0.1732, 0.25, 0.4457], ["H", "4c", 0.4018, 0.25, 0.7713], ["B", "4c", 0.1366, 0.25, 0.7403], ["O", "4c", 0.1286, 0.25, 0.8782], ["O", "4c", 0.2698, 0.25, 0.6664], ["O", "4c", 0.4943, 0.25, 0.8373]], "relaxed_in": "r²SCAN", "starting_structure": "a measured one from the Crystallography Open Database"}, "values": {"electron_mass_mₑ": 0.52, "electron_masses_by_direction_mₑ": {"along b": 0.42, "along a": 0.58, "along c": 0.61}, "electron_density_of_states_mass_mₑ": 0.52, "effective_density_of_conduction_states_at_300_K_per_cm3": 9.5e+18, "conduction_bottom_at": "Γ", "distance_to_the_next_conduction_band_eV": 1.06, "hole_mass_mₑ": 3.6, "hole_masses_by_direction_mₑ": {"along a": 1.9, "along c": 3.6, "along b": 38}, "hole_density_of_states_mass_mₑ": 6.9, "effective_density_of_valence_states_at_300_K_per_cm3": 4.5e+20, "valence_top_at": "Γ", "distance_to_the_next_valence_band_eV": 0.0}, "ground_state": {"method": "r²SCAN", "program": "dft", "energy_above_hull_meV_per_atom": 0, "magnetic_order": "none"}, "run_times": {"this_property": ["r²SCAN single point with band energies, 6 runs (28 atoms, 32 k-points): from 6 s (bands at 29 k-points) to 20 s (bands at 320 k-points) on 16 vCPUs (AMD EPYC), summing to 80 s.", "r²SCAN single point with band energies (28 atoms, 32 k-points, bands at 1 k-point): 11 s on 4 vCPUs (AMD EPYC).", "BoltzTraP2, band interpolation and Boltzmann transport (28 atoms, 5 bands, 549 irreducible k-points): 20 s on 4 vCPUs (AMD EPYC).", "Together these used 23 vCPU-minutes."]}}